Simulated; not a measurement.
{"material": "amorphous As₂₇Ge₂₇S₂₆Se₂₀", "nominal_atomic_percent": {"As": 27.0, "Ge": 27.0, "S": 26.0, "Se": 20.0}, "how_its_cells_were_made": "A learned potential (a NEP) cooled 6 melts of about 100 atoms (starting temperature 1200 K) at 0.7 K/ps, under 0.3 GPa, and another, PET-MAD, annealed them. VASP, in r²SCAN+rVV10 without spin, then relaxed each glass's atoms and volume at 0 K. The melts were cooled under a load, which was chosen to bring six trial glasses near their measured densities. So fast a quench leaves more disorder than a real glass has, and the composition may really crystallise or unmix.", "cell": "Number 6 of 6. One cell's values scatter about the glass's.", "atoms_in_the_cell": {"As": 28, "Ge": 28, "S": 27, "Se": 21}, "structure": {"method": "A learned potential's quench, last relaxed in r²SCAN+rVV10 by our DFT code.", "cubic_cell_side_angstrom": 14.037, "positions_angstrom": {"As": [[11.74, 8.71, 6.09], [5.52, 13.48, 8.92], [9.03, 2.5, 13.37], [9.55, 13.81, 5.06], [0.94, 11.17, 11.48], [5.81, 7.54, 10.87], [1.13, 1.42, 11.28], [4.85, 10.69, 12.64], [9.17, 0.74, 2.81], [2.71, 5.45, 2.64], [12.69, 4.33, 10.26], [3.86, 13.91, 10.64], [3.97, 8.37, 12.34], [6.6, 11.72, 4.29], [8.83, 9.84, 12.67], [0.57, 1.91, 3.19], [4.99, 1.56, 7.69], [6.21, 3.38, 8.84], [0.4, 6.25, 2.13], [5.69, 8.31, 4.93], [12.09, 6.68, 7.65], [5.88, 7.16, 13.29], [7.36, 13.31, 6.09], [5.82, 1.1, 5.42], [1.89, 0.26, 9.24], [3.29, 8.28, 5.56], [10.08, 5.21, 7.56], [1.03, 4.95, 10.61]], "Ge": [[5.58, 3.71, 12.25], [7.0, 2.34, 0.81], [13.0, 1.9, 10.26], [2.47, 1.99, 7.42], [2.01, 4.47, 8.31], [11.11, 6.57, 11.85], [2.72, 5.92, 5.06], [0.8, 13.39, 5.5], [9.34, 2.05, 6.0], [8.65, 12.24, 10.05], [12.93, 9.89, 7.96], [0.8, 13.37, 12.63], [10.52, 7.99, 9.0], [1.89, 10.87, 7.74], [10.71, 0.64, 8.82], [12.37, 1.42, 0.87], [3.33, 11.52, 10.92], [5.17, 5.19, 7.4], [9.22, 4.69, 3.92], [2.69, 8.86, 3.21], [9.27, 10.89, 1.92], [6.71, 9.77, 11.28], [11.53, 7.39, 1.12], [0.34, 7.93, 12.84], [1.65, 12.48, 1.9], [9.24, 4.5, 0.72], [8.84, 6.94, 6.29], [13.16, 12.11, 2.55]], "S": [[0.48, 2.43, 1.04], [12.79, 0.49, 3.15], [13.95, 11.87, 8.34], [9.62, 9.01, 6.98], [9.19, 7.05, 4.14], [10.8, 4.36, 2.28], [4.5, 4.55, 5.38], [0.5, 8.4, 2.82], [4.51, 3.37, 10.31], [11.08, 0.96, 10.98], [5.94, 10.32, 5.95], [7.19, 4.44, 1.71], [8.61, 10.73, 4.04], [3.52, 6.2, 8.45], [2.55, 13.39, 0.01], [9.02, 1.97, 8.2], [13.92, 11.45, 4.63], [7.63, 10.34, 0.51], [10.16, 12.57, 8.39], [3.84, 7.28, 2.05], [9.71, 11.8, 11.96], [12.2, 8.41, 13.09], [7.44, 10.56, 9.3], [11.7, 9.66, 9.86], [3.54, 10.21, 9.1], [4.5, 5.37, 13.25], [1.08, 6.19, 13.98]], "Se": [[2.96, 12.34, 6.28], [0.82, 5.1, 6.22], [2.36, 0.24, 3.48], [0.63, 7.36, 10.53], [7.35, 3.02, 5.09], [3.51, 10.93, 2.44], [9.4, 6.73, 13.83], [12.76, 13.31, 13.65], [12.78, 1.3, 7.92], [7.22, 0.03, 10.54], [0.88, 8.72, 7.29], [9.96, 13.13, 1.31], [5.06, 1.86, 13.61], [6.52, 7.32, 7.09], [6.81, 0.57, 2.38], [1.35, 9.98, 13.55], [11.02, 3.82, 5.65], [11.19, 9.6, 2.21], [12.1, 4.41, 12.57], [8.69, 6.85, 9.77], [7.9, 3.85, 11.71]]}}, "density": {"method": "The volume that VASP's r²SCAN+rVV10 gave after the learned potential's quench.", "known_error": "It was about 4% under the measured density in 32 chalcogenide glasses and films.", "g_per_cm3": 4.0}, "thermal_conductivity": {"method": "Calculated by the harmonic theory of Allen and Feldman, in r²SCAN+rVV10 without spin, by our plane-wave PAW DFT code. That relaxed the cell's atoms again at its volume, to 0.003 eV/Å, and found its force constants by perturbation theory, at 300 eV and Γ. They were interpolated to 4×4×4 wavevectors, with the long-ranged forces of the Born charges. A mode's diffusivity sums its couplings to the others by the heat flux, and we gave that sum's delta function a Gaussian's standard deviation of 0.5 meV, which is four spacings of the lower half of the modes. The modes have Bose–Einstein statistics, and the structure is frozen at every temperature. Anharmonicity, the long free paths of sound waves, any electrons' heat and a film's interfaces are left out.", "known_error": "It usually reads low, and it failed its check on changes. For about 35 chalcogenide glasses and films at room temperature, it gave a median of about 0.75 of the measured value, and 0.6 to 1.15 for eight in ten. Most bulk selenides read about 0.7, as did Ge₂Sb₂Te₅, the best-measured film, while one laboratory's films and two Te-rich glasses mostly read high. It followed the changes among bulk Ge–Ga–Se glasses, but among like tellurides it did worse than assuming none. Other temperatures are unchecked, and many such glasses soften or crystallise below 600 K.", "at_300_k_w_per_m_k": 0.178, "along_x_y_and_z_at_300_k_w_per_m_k": [0.164, 0.168, 0.203], "by_temperature_w_per_m_k": {"100 K": 0.157, "150 K": 0.169, "200 K": 0.174, "250 K": 0.177, "300 K": 0.178, "400 K": 0.18, "500 K": 0.181, "600 K": 0.181}}, "dielectric_response": {"method": "Perturbation theory in r²SCAN+rVV10 by our DFT code, on one shifted k-point, with the ions' part from the harmonic modes at Γ. One soft mode can dominate that part in a cell.", "known_error": "These weren't checked against measurements, and defect levels in a quenched cell's gap can inflate them. In 99 chalcogenide cells the electronic constant was a median 6% above that of a method in VASP, and the static one 9%.", "electronic_dielectric_constant": 8.16, "static_dielectric_constant": 12.2, "mean_born_charges_e": {"As": 0.39, "Ge": 2.22, "S": -1.59, "Se": -1.44}}, "run_times": ["r²SCAN+rVV10 relaxation, perturbation theory with a field and Allen–Feldman sums in our DFT code (104 atoms): 815 s on 16 vCPUs (AMD EPYC)."]}